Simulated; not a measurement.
{"formula": "Ba2Te3", "space_group": "P-1", "property": "band gap under pressure", "method": {"name": "r²SCAN+rVV10, from cells of slightly less and more volume with the shape and atoms relaxed, at 0 K", "program": "dft", "known_error": "In our tests of r²SCAN on nine mostly stiff crystals without moments, the gap's dE/d ln V was on average 1.0 eV from the measured one and its dE/dP 7 meV per GPa, though a soft crystal's error per GPa can be many times that."}, "notes": ["The slopes leave out spin–orbit coupling, which can change them.", "The remaining notes are on the crystal's structure and ground state.", "Without spin–orbit coupling, a narrow gap in r²SCAN+rVV10 of a compound of Sb, Te, Hg or Tl can be too wide as well as too narrow."], "structure": {"cell": {"a": 5.289, "b": 5.881, "c": 7.133, "alpha": 84.03, "beta": 78.66, "gamma": 73.53}, "sites": [["Ba", "2i", 0.3325, 0.2874, 0.2334], ["Te", "1a", 0, 0, 0], ["Te", "2i", 0.3014, 0.3077, 0.7226]], "relaxed_in": "r²SCAN+rVV10", "starting_structure": "a calculated one from the Alexandria database"}, "values": {"gap_slope_with_pressure_meV_per_GPa": -72.3, "gap_slope_with_log_volume_eV": 1.94, "least_direct_gap_slope_with_log_volume_eV": 1.7, "hydrostatic_bulk_modulus_GPa": 26.9}, "ground_state": {"method": "r²SCAN+rVV10", "program": "dft", "energy_above_hull_meV_per_atom": 72, "band_gap_eV": 1.06, "band_gap_with_spin_orbit_eV": 1.03, "magnetic_order": "none"}, "notes_on_the_results": {"notes": ["With 2% less and more volume (steps of 0.02 in ln V), and the shape and atoms relaxed, the pressure changes by +0.55 and −0.52 GPa, which is a bulk modulus of 26.9 GPa. Each 1% of volume changes a by 0.13%, b by 0.46% and c by 0.23%, and the angles too.", "The r²SCAN+rVV10 gap changes by −40 meV when squeezed and by +38 meV when stretched, so dE/d ln V is 1.94 eV and dE/dP is −72.3 meV per GPa.", "The least direct gap changes by −34 meV when squeezed and by +34 meV when stretched, so its dE/d ln V is 1.70 eV and its dE/dP is −63.1 meV per GPa."]}, "run_times": {"this_property": ["r²SCAN+rVV10 relaxation in a fixed cell, 11 runs (5 atoms, 210 k-points): from 7 s (1 step) to 18 s (4 steps) on 16 vCPUs (AMD EPYC), summing to 2.4 min.", "r²SCAN+rVV10 single point with band energies, 3 runs (5 atoms, 60 k-points): from 10 s (bands at 96 k-points) to 11 s (bands at 97 k-points) on 4 vCPUs (AMD EPYC), summing to 32 s.", "Together these used 40 vCPU-minutes."]}}